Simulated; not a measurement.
{"title": "A matched pair for the selective deposition of HfO₂: HfCl₄, with SiMe₃(NMe₂) as the inhibitor, on O-covered Mo and on SiO₂", "precursor": "HfCl₄ [hafnium tetrachloride]", "inhibitor": "SiMe₃(NMe₂) [(dimethylamino)trimethylsilane]", "co-reactant": "H₂O [water]", "series": ["Selective deposition: HfCl₄ [hafnium tetrachloride], after SiMe₃(NMe₂) [(dimethylamino)trimethylsilane], on two surfaces. The first is each member in turn, and the second is amorphous SiO₂ with 4.1 OH per nm²"], "method": "Plane-wave PAW DFT, on periodic slabs. Learned potentials quenched any glass and proposed the poses and paths, and r²SCAN+rVV10 refined the lowest, so it gives the structures, bond lengths and charges. The other functionals' energies are single points on those structures, with hybrids only where the slab has a gap. A lower pose or path may exist, and only a few sorts of first reaction were searched. On a layer those were up to three sorts at what is left of the surface, and one attack on the inhibitor.", "known_errors": "Such calculations failed our test of whether they predict a measured selectivity. A kinetic rule, which we fixed beforehand, turned their energies into a call of growth on one surface, on the other, or with no selectivity. It was right for 22 of 50 published cases (44%), where always saying “no selectivity” is right for 25. Of the 25 selective cases it got 6 and had 3 backwards, and it called 9 of the other 25 selective. Where all the functionals agreed it was right for 19 of 38. On 24 further cases it got 11, as does that same guess. This tests the slabs, the energies and that rule together, and says nothing of any one energy's accuracy. The simpler comparisons of rates that are given here weren't tested themselves, and neither they nor the methods' agreement should be read as a forecast of whether or where a film grows. Each surface is one small, ideal patch, which is taken to stay as it is. A rate is that of the most reactive site that was found, however scarce, so a face with few such sites can seem as reactive as one with many. Steps, grain boundaries, dirt, later reactions, the precursor's decomposition in the gas and the growth of nuclei are left out, so a ratio of first steps' rates isn't a film's selectivity. This method's transition states missed our check against measurements: r²SCAN+rVV10 put 18 of 19, mostly of small molecules on silicon and metals, lower against the gas than experiments do, and was off by 0.38 eV on average (76% of their mean size, or 3.7 decades in a rate at 250 °C), and rev-vdW-DF2 by 0.30 eV (59%). A second check judged r²SCAN+rVV10's mean errors by pass marks that we fixed beforehand. Its measurements are mostly of small molecules, and its desorptions mostly of weakly bound ones, near 200 K. The 55 free-energy barriers to desorption from metals were 22% off, mostly too high, which passes, but is no better than guessing one value for all (rev-vdW-DF2 was 30% off, mostly too low, and misses). Without Au and Ag r²SCAN+rVV10's error is 32%, which would miss. The 31 on bare oxides and graphite were 18% off, which passes (rev-vdW-DF2 was 29% off, and misses). The 20 prefactors of desorption were 1.5 decades off, mostly too high, which only just passes, but is no better than guessing one value for all. The 16 free-energy barriers to a first reaction on metals were 26% off, mostly too low, which misses (rev-vdW-DF2 was 26% off, mostly too low, and misses). The 14 free-energy barriers to a layer's decomposition on metals were 51% off, mostly too high, which misses, and is no better than guessing one value for all (rev-vdW-DF2 was 50% off, and misses). The worst was four times too high, in a perfect layer that left its fragments no free site, and 3 more layers gave no value. The 10 chances that a precursor reacts at a collision were 4.2 decades off, too high in 8, which misses, and is no better than guessing one value for all (rev-vdW-DF2 was 4.0 decades off, too high in 8, and misses). About half of those references are our estimates from the dose that saturates a face, whereas the calculation is for its best site. The 12 chances that H₂ or CH₄ reacts at a collision with a metal were 1.6 decades off, too high in 12, which passes (rev-vdW-DF2 was 1.0 decades off, too high in 10, and passes). The 43 full layers' densities were 27% off, which misses. On metals the outcome was right for 42 of 43 molecules that react on heating, and 18 of 27 that leave whole, which misses. Another 5 of its slowest cases hadn't ended. No rate was checked for a precursor of Mo, Ru or Hf, on a native oxide, or for any precursor on a layer. The SiO₂ slab isn't in its lowest form. The values here count from the slab as it was prepared, unless they say otherwise.", "definitions": "Energies are electronic ones, in eV, with no zero-point term. A binding energy, a top and a reaction energy count from the surface and the molecule apart, and are negative where they lie lower. A reaction's top is its highest saddle, or what stands in for one, and its products may lie higher still. Its barrier is that top above the whole molecule's bound state, as it's given. No barrier was searched between that state and the gas or a path's start, so the desorption barrier is taken as the binding's size. A reaction's values are those of the site where its path was followed, and its product may lie lower at another. A table of the fastest reaction's rates takes each method's own fastest at each temperature. But on a layer each reaction's way in from the gas was followed too, and gives the top where it's the harder step. A layer's loss counts from the intact layer, with any co-reactant apart. It's that of one of the better-held molecules, so a weaker one may go sooner, and the last ones later. A method that has no value for it is given r²SCAN+rVV10's in the fates. Those and the uptakes are a freshly dosed layer's, before any co-reactant. A star marks what is bound to the surface, and ·H a molecule or ligand that has taken up a hydrogen.", "rates": {"about": "Rates are by transition-state theory, from each named method's energies on r²SCAN+rVV10's structures, with a value for each temperature. The spread is the range of the methods' logarithms. rev-vdW-DF2 and optB88-vdW are close kin, so their agreement shows little. Gases are ideal, with their translation, rigid rotation, symmetry number and spin. Calculated vibrations are r²SCAN+rVV10's harmonic ones, of the whole molecule and of the surface's light atoms that it engages. A small imaginary one counts as real, and any under 50 cm⁻¹ is raised to that. Vibrations from the clean face are r²SCAN+rVV10's harmonic ones for the same sort of state without the inhibitor, so they leave out any entropy that crowding takes. Estimated vibrations come from a rule of ours, which turns a gas's rigid motions into soft vibrations and is fitted to calculated ones, so their prefactors are only typical ones. On 919 calculated states, most of them outside that fit, it misses the free energy's thermal part by 12% on average (about 13-fold in a rate at 280 °C), and by far more with bulky ligands, so it's shifted to match a like calculated state where there is one. Every site is taken to cover 0.2 nm², to match the calculated one, to ignore its neighbours and to trap each molecule that strikes it while it's empty. Desorption follows from that by detailed balance. “At once” marks a constant over kT/h, about 10¹³ s⁻¹, where this theory fails and no spread is given. A reaction's rate is how fast an unreacted site is converted for good, if that were its only reaction. A product can fall back until its by-product leaves, or until a further step uses it up, which is assumed to take a second. Only the time that a site spends unreacted is counted, so a rate can exceed that step's. A reaction with no barrier, whose product lies below the bound molecule, is taken straight from the gas, with no wait as that molecule, so its rate is an upper limit. A layer's group that leaves as a molecule counts as lost only once it's in the gas. An H atom that splits off an arriving molecule on a metal is assumed not to return. The rate includes the wait for a molecule, so it can't exceed the collisions, and methods that all reach that limit may still differ on the barrier. Tunnelling, other conformers and a weakly bound molecule's free gliding are left out, so the spread isn't the whole error. These are single steps on an ideal face, and not rates of growth.", "celsius": [150, 250, 350], "pressures_Pa": {"precursor": 10, "inhibitor": 100, "co-reactant": 100}}, "surfaces": {"O-covered Mo": {"is": "Mo(110), with half a layer of O in threefold hollows (2×1)", "note": "The pattern of O is borrowed from W(110).", "work_function_eV": {"r²SCAN+rVV10": 5.17}}, "SiO₂": {"is": "amorphous SiO₂ with 4.1 OH per nm²", "note": "This is one patch of 1.5 nm² of one glass, whose sites differ from each other and from other patches'. It has strained small rings, and hollows about 5 Å deep.", "slab's_band_edges_from_the_vacuum_eV": {"r²SCAN+rVV10": {"highest_filled": -8.15, "lowest_empty": -1.93}, "HSE06-D3(BJ)": {"highest_filled": -9.09, "lowest_empty": -1.75}}}}, "precursor_on_the_clean_surfaces": {"O-covered Mo": {"cell": "1.12 nm², 72 atoms before the gas, 3×3 k-points and 540 eV", "whole_molecule": {"held_by": "2 bonds between its Hf and the face's O, 3 bonds between its Cl and the face's Mo and 2 bonds between its Hf and the face's Mo", "shortest_distances_Å": {"its Hf to the face's O": 2.16, "its Cl to the face's Mo": 2.61, "its Hf to the face's Mo": 3.17}, "its_most_stretched_bond": "Hf–Cl, by 12%", "bader_charge_of_the_bound_molecule_e": 0.05, "binding_energy_eV": {"r²SCAN+rVV10": -2.45, "rev-vdW-DF2": -2.05, "optB88-vdW": -2.2, "spread": "0.40 eV (16%)"}, "vibrations": "calculated", "desorption": {"log10_prefactor_per_second_at_250_C": 16.8, "log10_rate_constant_per_second": {"r²SCAN+rVV10": [-11.1, -5.8, -2.2], "rev-vdW-DF2": [-6.4, -2.0, 1.0], "optB88-vdW": [-8.1, -3.3, -0.1], "spread": [4.7, 3.8, 3.2]}}}, "fastest_reaction_by_r²SCAN+rVV10_at_250_C": {"equation": "HfCl₄ → HfCl₃* + Cl*", "doubts": ["Some of these results are doubtful; see the notes after them."], "sort": "scission of its Hf–Cl bond", "bader_charge_of_the_gas's_atoms_at_its_end_e": -0.02, "reaction_energy_eV": {"r²SCAN+rVV10": -2.81, "rev-vdW-DF2": -2.34, "optB88-vdW": -2.35, "spread": "0.47 eV (17%)"}, "vibrations": "calculated", "notes_on_the_results": {"doubts": ["No barrier was found on the path to its product, so its rate is an upper limit."]}}, "log10_rate_of_the_fastest_reaction_per_site_per_second": {"r²SCAN+rVV10": [4.2, 4.1, 4.1], "rev-vdW-DF2": [4.2, 4.1, 4.0], "optB88-vdW": [4.2, 4.1, 4.0], "spread": [0.0, 0.0, 0.1]}}, "SiO₂": {"cell": "1.45 nm², 101 atoms before the gas, 1×1 k-points and 540 eV", "whole_molecule": {"held_by": "2 bonds between its Hf and the face's O and 2 hydrogen bonds between its Cl and the face's H", "shortest_distances_Å": {"its Hf to the face's O": 2.32, "its Cl to the face's H": 2.36}, "its_most_stretched_bond": "Hf–Cl, by 6%", "bader_charge_of_the_bound_molecule_e": -0.04, "binding_energy_eV": {"r²SCAN+rVV10": -1.32, "rev-vdW-DF2": -1.03, "optB88-vdW": -1.28, "HSE06-D3(BJ)": -1.36, "ωB97M-V": -1.44, "spread": "0.41 eV (31%)"}, "vibrations": "calculated", "desorption": {"log10_prefactor_per_second_at_250_C": 17.4, "log10_rate_constant_per_second": {"r²SCAN+rVV10": [3.0, 5.7, 7.6], "rev-vdW-DF2": [6.4, 8.5, 9.9], "optB88-vdW": [3.5, 6.2, 8.0], "HSE06-D3(BJ)": [2.5, 5.4, 7.3], "ωB97M-V": [1.6, 4.6, 6.7], "spread": [4.8, 3.9, 3.2]}}}, "fastest_reaction_by_r²SCAN+rVV10_at_250_C": {"equation": "O–H* + HfCl₄ → O–HfCl₃* + HCl", "sort": "exchange of its Cl with the face's O–H", "lengths_at_its_top_Å": {"O–H, parting": 1.39, "H–Cl, forming": 1.43, "Hf–O, forming": 2.1}, "barrier_eV": {"r²SCAN+rVV10": 0.59, "rev-vdW-DF2": 0.57, "optB88-vdW": 0.59, "HSE06-D3(BJ)": 0.63, "ωB97M-V": 0.72, "spread": "0.15 eV (25%)"}, "top_eV": {"r²SCAN+rVV10": -0.73, "rev-vdW-DF2": -0.47, "optB88-vdW": -0.69, "HSE06-D3(BJ)": -0.73, "ωB97M-V": -0.72, "spread": "0.26 eV (36%)"}, "reaction_energy_with_the_by_product_in_the_gas_eV": {"r²SCAN+rVV10": -0.56, "rev-vdW-DF2": -0.43, "optB88-vdW": -0.59, "HSE06-D3(BJ)": -0.66, "ωB97M-V": -0.67, "spread": "0.24 eV (43%)"}, "desorption_barrier_of_the_by_product_eV": {"r²SCAN+rVV10": 0.5, "rev-vdW-DF2": 0.4, "optB88-vdW": 0.49, "HSE06-D3(BJ)": 0.43, "ωB97M-V": 0.49, "spread": "0.10 eV (20%)"}, "vibrations": "calculated", "log10_prefactor_per_second_at_250_C": 12.5}, "log10_rate_of_the_fastest_reaction_per_site_per_second": {"r²SCAN+rVV10": [4.2, 4.1, 4.0], "rev-vdW-DF2": [4.1, 3.7, 3.1], "optB88-vdW": [4.2, 4.1, 4.0], "HSE06-D3(BJ)": [4.2, 4.1, 4.0], "ωB97M-V": [4.1, 4.1, 4.0], "spread": [0.1, 0.4, 0.9]}}}, "inhibitor_on_the_clean_surfaces": {"O-covered Mo": {"cell": "1.12 nm², 72 atoms before the gas, 3×3 k-points and 540 eV", "whole_molecule": {"held_by": "no bond or hydrogen bond, going by distances", "shortest_distances_Å": {"its N to the face's Mo": 2.72}, "its_most_stretched_bond": "Si–N, by 5%", "bader_charge_of_the_bound_molecule_e": 0.1, "binding_energy_eV": {"r²SCAN+rVV10": -0.93, "rev-vdW-DF2": -0.72, "optB88-vdW": -0.9, "spread": "0.21 eV (23%)"}, "vibrations": "calculated", "desorption": {"log10_prefactor_per_second_at_250_C": 19.1, "log10_rate_constant_per_second": {"r²SCAN+rVV10": [9.4, 12.5], "rev-vdW-DF2": [11.9, "at once", "at once"], "optB88-vdW": [9.7, 11.5, 12.7]}}}, "fastest_reaction_by_r²SCAN+rVV10_at_250_C": {"equation": "SiMe₃(NMe₂) → C₅H₁₄NSi* + H*, by C–H scission, on the face's metal atoms", "doubts": ["Some of these results are doubtful; see the notes after them."], "sort": "scission of one of its C–H bonds on the face's metal atoms", "lengths_at_its_top_Å": {"C–H, parting": 1.98}, "bader_charge_of_the_gas's_atoms_at_its_end_e": 0.09, "barrier_eV": {"r²SCAN+rVV10": 0.48, "rev-vdW-DF2": 0.33, "optB88-vdW": 0.38, "spread": "0.15 eV (31%)"}, "top_eV": {"r²SCAN+rVV10": -0.45, "rev-vdW-DF2": -0.4, "optB88-vdW": -0.52, "spread": "0.12 eV (27%)"}, "vibrations": "calculated", "log10_prefactor_per_second_at_250_C": 14.7, "notes_on_the_results": {"doubts": ["By r²SCAN+rVV10 at 250 °C its H could return within a second, so its rate holds only if that H is carried off.", "Its reaction energy is that of a lower form of the product, to which no way was calculated."]}}, "log10_rate_of_the_fastest_reaction_per_site_per_second": {"r²SCAN+rVV10": [5.3, 5.0, 4.4], "rev-vdW-DF2": [5.2, 4.6, 4.0], "optB88-vdW": [5.4, 5.2, 4.8], "spread": [0.2, 0.6, 0.8]}, "other_reactions": [{"equation": "SiMe₃(NMe₂) → SiMe₃* + NMe₂*"}]}, "SiO₂": {"cell": "1.45 nm², 101 atoms before the gas, 1×1 k-points and 540 eV", "whole_molecule": {"held_by": "1 hydrogen bond between its N and the face's H", "shortest_distances_Å": {"its N to the face's H": 1.61}, "its_most_stretched_bond": "Si–N, by 3%", "bader_charge_of_the_bound_molecule_e": 0.12, "binding_energy_eV": {"r²SCAN+rVV10": -1.08, "rev-vdW-DF2": -1.06, "optB88-vdW": -1.3, "HSE06-D3(BJ)": -1.18, "ωB97M-V": -1.06, "spread": "0.24 eV (22%)"}, "vibrations": "calculated", "desorption": {"log10_prefactor_per_second_at_250_C": 18.4, "log10_rate_constant_per_second": {"r²SCAN+rVV10": [6.5, 8.8, 10.3], "rev-vdW-DF2": [9.0, 10.5], "optB88-vdW": [4.0, 6.7, 8.6], "HSE06-D3(BJ)": [5.4, 9.6], "ωB97M-V": [6.9, 9.1, 10.6]}}}, "fastest_reaction_by_r²SCAN+rVV10_at_250_C": {"equation": "O–H* + SiMe₃(NMe₂) → O–SiMe₃* + HNMe₂", "doubts": ["Some of these results are doubtful; see the notes after them."], "sort": "exchange of its NMe₂ with the face's O–H", "lengths_at_its_top_Å": {"O–H, parting": 2.16, "H–N, forming": 1.02, "Si–O, forming": 1.93}, "barrier_eV": {"r²SCAN+rVV10": 0.45, "rev-vdW-DF2": 0.48, "optB88-vdW": 0.43, "HSE06-D3(BJ)": 0.54, "ωB97M-V": 0.38, "spread": "0.16 eV (36%)"}, "top_eV": {"r²SCAN+rVV10": -0.64, "rev-vdW-DF2": -0.59, "optB88-vdW": -0.87, "HSE06-D3(BJ)": -0.64, "ωB97M-V": -0.68, "spread": "0.28 eV (44%)"}, "reaction_energy_with_the_by_product_in_the_gas_eV": {"r²SCAN+rVV10": -0.99, "rev-vdW-DF2": -0.92, "optB88-vdW": -1.02, "HSE06-D3(BJ)": -1.01, "ωB97M-V": -1.0, "spread": "0.10 eV (10%)"}, "desorption_barrier_of_the_by_product_eV": {"r²SCAN+rVV10": 0.51, "rev-vdW-DF2": 0.47, "optB88-vdW": 0.66, "HSE06-D3(BJ)": 0.54, "ωB97M-V": 0.54, "spread": "0.19 eV (37%)"}, "vibrations": "calculated", "log10_prefactor_per_second_at_250_C": 12.1, "notes_on_the_results": {"doubts": ["An approximate top stands in for its transition state, so its rate is rough.", "Its top is a saddle that a separate search of ours found, and wasn't converged again here."]}}, "log10_rate_of_the_fastest_reaction_per_site_per_second": {"r²SCAN+rVV10": [4.4, 3.3, 2.6], "rev-vdW-DF2": [3.8, 2.8, 2.2], "optB88-vdW": [5.2, 5.1, 4.4], "HSE06-D3(BJ)": [4.1, 3.3, 2.6], "ωB97M-V": [4.8, 3.7, 2.9], "spread": [1.4, 2.3, 2.2]}}}, "inhibitor_layers": {"O-covered Mo": {"form": "a layer of SiC₃H₉ and C₂H₆N from SiMe₃(NMe₂), held by Si–O bonds (SiMe₃(NMe₂) → SiC₃H₉* + C₂H₆N*)", "doubts": ["Some of these results are doubtful; see the notes after them."], "molecules_in_the_cell": 2, "molecules_per_nm2": 1.1, "height_Å": 3.8, "bonds_to_the_face_of_its_largest_fragment": {"Si–O": {"for_each_molecule": 1.0, "mean_Å": 1.7}}, "share_of_the_face_hidden_from_above": 0.6, "widest_opening_from_above_Å": 3.1, "widest_opening_with_one_missing_Å": 8.4, "energy_of_adding_the_first_eV": {"r²SCAN+rVV10": -2.2, "rev-vdW-DF2": -1.95, "optB88-vdW": -2.1, "spread": "0.25 eV (11%)"}, "loss_by_heat": {"equation": "C₃H₉Si* → CH₃* + C₂H₆Si*", "doubts": ["Only the scission of one of each molecule's Si–C bonds was searched. Its other bonds may part far sooner.", "Some of these results are doubtful; see the notes after them."], "top_eV": {"r²SCAN+rVV10": 2.3, "rev-vdW-DF2": 2.2, "optB88-vdW": 2.28, "spread": "0.10 eV (4%)"}, "reaction_energy_eV": {"r²SCAN+rVV10": 0.81, "rev-vdW-DF2": 0.81, "optB88-vdW": 0.94, "spread": "0.13 eV (16%)"}, "vibrations": "estimated", "log10_rate_of_crossing_its_top_per_molecule_per_second": {"r²SCAN+rVV10": [-14.5, -9.1, -5.5], "rev-vdW-DF2": [-13.2, -8.1, -4.7], "optB88-vdW": [-14.2, -9.0, -5.3], "spread": [1.3, 1.0, 0.8]}, "notes_on_the_results": {"doubts": ["Its top has no imaginary vibration among the atoms that were moved, so it's very flat, or needs more of the face to move.", "In C₃H₉Si* → CH₃* + C₂H₆Si* nothing was followed to the gas. Its products lie where the path ended, which may be far above their lowest places. So the molecule may decompose nearly as fast as it crosses that top."]}}, "notes_on_the_results": {"doubts": ["Its first molecule's energy is -2.20 eV in r²SCAN+rVV10, where the separate calculation of its reactions on the clean face gave -1.70, at another site or in another pose or cell."]}}, "SiO₂": {"form": "a layer of SiC₃H₉ from SiMe₃(NMe₂), held by Si–O bonds, in place of some of the face's H (SiMe₃(NMe₂) + H* → SiC₃H₉* + C₂H₇N)", "molecules_in_the_cell": 4, "molecules_per_nm2": 2.8, "height_Å": 3.1, "bonds_to_the_face": {"Si–O": {"for_each_molecule": 1.0, "mean_Å": 1.67}}, "share_of_the_face_hidden_from_above": 0.79, "widest_opening_from_above_Å": 3.2, "widest_opening_with_one_missing_Å": 5.1, "face's_protons_left_in_the_cell": {"O–H": 2}, "energy_of_adding_the_first_eV": {"r²SCAN+rVV10": -1.06, "rev-vdW-DF2": -0.97, "optB88-vdW": -1.11, "HSE06-D3(BJ)": -1.12, "ωB97M-V": -1.06, "spread": "0.15 eV (14%)"}, "loss_by_heat": {"equation": "C₃H₉OSi* + H* → C₃H₁₀OSi", "doubts": ["Some of these results are doubtful; see the notes after them."], "top_eV": {"r²SCAN+rVV10": 1.49, "rev-vdW-DF2": 1.39, "optB88-vdW": 1.46, "HSE06-D3(BJ)": 1.59, "ωB97M-V": 1.52, "spread": "0.20 eV (13%)"}, "reaction_energy_with_the_by_product_in_the_gas_eV": {"r²SCAN+rVV10": 2.16, "rev-vdW-DF2": 1.95, "optB88-vdW": 2.21, "HSE06-D3(BJ)": 2.31, "ωB97M-V": 2.17, "spread": "0.36 eV (17%)"}, "vibrations": "calculated and estimated", "log10_rate_per_molecule_per_second": {"r²SCAN+rVV10": [-5.6, -1.4, 1.1], "rev-vdW-DF2": [-3.7, -0.4, 1.9], "optB88-vdW": [-6.0, -1.5, 1.2], "HSE06-D3(BJ)": [-7.2, -2.5, 0.2], "ωB97M-V": [-5.7, -1.7, 0.8], "spread": [3.5, 2.1, 1.7]}, "notes_on_the_results": {"doubts": ["Its top has no imaginary vibration among the atoms that were moved, so it's very flat, or needs more of the face to move.", "A path with a saddle 0.28 eV lower was passed over, for its poorer product or its other stages.", "The step C₃H₉OSi* + H* → C₃H₁₀OSi uses up a cell's 2 remaining acidic H, so by itself it can take at most 2 of its 4 molecules, and only thins the layer.", "The layer is crowded, in that its weakest molecule gains 0.4 eV less than a lone one in r²SCAN+rVV10. Any one molecule's loss can relieve that, so a fast loss may only thin the layer."]}}, "loss_by_H₂O": {"equation": "C₃H₉Si* + H₂O → C₃H₁₀OSi + H*", "doubts": ["Some of these results are doubtful; see the notes after them."], "top_eV": {"rev-vdW-DF2": 1.15, "ωB97M-V": 1.22}, "reaction_energy_with_the_by_product_in_the_gas_eV": {"rev-vdW-DF2": 0.29, "optB88-vdW": 0.51, "HSE06-D3(BJ)": 0.46, "ωB97M-V": 0.45}, "vibrations": "calculated", "log10_rate_per_molecule_per_second": {"rev-vdW-DF2": [-12.5, -9.8], "HSE06-D3(BJ)": [-14.0, -11.0, -9.0], "ωB97M-V": [-13.4, -10.5, -8.6]}, "notes_on_the_results": {"doubts": ["The layer is crowded, in that its weakest molecule gains 0.4 eV less than a lone one in r²SCAN+rVV10. Any one molecule's loss can relieve that, so a fast loss may only thin the layer."]}}}}, "precursor_on_a_full_layer": {"O-covered Mo": {"note": "These take the layer as given, though r²SCAN+rVV10 doesn't show it to stay at 350 °C.", "cell": "1.82 nm², with 161 atoms in the slab and its layer, 2×2 k-points and a cutoff of 540 eV", "not_searched": ["No further reaction was searched, since in the learned potential the precursor reacts freely with the face itself."], "whole_molecule": {"held_by": "bonding of its Hf to the face's O, bonding of its Cl to the face's Mo and bonding of its Hf to the face's Mo", "shortest_distances_Å": {"its Cl to the face's Mo": 2.59, "its Hf to the face's O": 2.05}, "height_of_its_Hf_above_the_undisturbed_layer's_highest_heavy_atom_Å": -0.5, "bader_charge_of_the_bound_molecule_e": -0.05, "binding_energy_eV": {"r²SCAN+rVV10": -1.4, "rev-vdW-DF2": -1.08, "optB88-vdW": -1.28, "spread": "0.32 eV (23%)"}, "vibrations": "estimated", "desorption": {"log10_prefactor_per_second_at_250_C": 17.4, "log10_rate_constant_per_second": {"r²SCAN+rVV10": [2.0, 5.0, 7.0], "rev-vdW-DF2": [5.8, 8.0], "optB88-vdW": [3.4, 6.1]}}}, "fastest_reaction_by_r²SCAN+rVV10_at_250_C": {"equation": "HfCl₄ → its products* (Hf–Cl parted)", "doubts": ["Some of these results are doubtful; see the notes after them."], "sort": "the reaction of a pose as DFT relaxed it", "reaction_energy_eV": {"r²SCAN+rVV10": -1.84, "rev-vdW-DF2": -1.43, "optB88-vdW": -1.58, "spread": "0.41 eV (22%)"}, "vibrations": "estimated", "notes_on_the_results": {"doubts": ["No barrier was found on the path to its product. By r²SCAN+rVV10 at 250 °C its product mostly falls back, so its rate rests on the assumed further step, and would be higher if that is quicker.", "That nothing hinders its way from the gas is the learned potential's finding alone."]}}, "other_reactions": [{"equation": "HfCl₄ → HfCl₃* + Cl*", "doubts": ["Some of these results are doubtful; see the notes after them."], "r²SCAN+rVV10": {"reaction_energy_eV": -1.84}, "notes_on_the_results": {"doubts": ["No barrier was found.", "At 250 °C its product mostly falls back.", "That nothing hinders its way from the gas is the learned potential's finding alone.", "Its product is a lower form that another search met, perhaps at another place, and no path to that form was searched."]}}]}, "SiO₂": {"note": "These take the layer as given, though r²SCAN+rVV10 doesn't show it to stay at 350 °C.", "cell": "1.45 nm², with 149 atoms in the slab and its layer, 1×1 k-points and a cutoff of 540 eV", "whole_molecule": {"held_by": "no bond or hydrogen bond, going by distances", "shortest_distances_Å": {"its Hf to an inhibitor's C": 2.93}, "height_of_its_Hf_above_the_undisturbed_layer's_highest_heavy_atom_Å": 0.3, "bader_charge_of_the_bound_molecule_e": -0.02, "binding_energy_eV": {"r²SCAN+rVV10": -0.53, "rev-vdW-DF2": -0.39, "optB88-vdW": -0.66, "HSE06-D3(BJ)": -0.67, "ωB97M-V": -0.62, "spread": "0.28 eV (53%)"}, "vibrations": "estimated", "desorption": {"log10_prefactor_per_second_at_250_C": 16.5, "log10_rate_constant_per_second": {"r²SCAN+rVV10": [11.5, 12.5, 13.1], "rev-vdW-DF2": ["at once", "at once", "at once"], "optB88-vdW": [10.0, 12.1], "HSE06-D3(BJ)": [9.8, 11.1, 12.0], "ωB97M-V": [10.4, 11.6, 12.4]}}}, "fastest_reaction_by_r²SCAN+rVV10_at_250_C": {"equation": "O–H* + HfCl₄ → O–HfCl₃* + HCl", "doubts": ["Some of these results are doubtful; see the notes after them."], "sort": "exchange of its Cl with the face's O–H", "lengths_at_its_top_Å": {"O–H, parting": 1.55, "H–Cl, forming": 1.36, "Hf–O, forming": 2.05}, "vibrations": "calculated and from the clean face and estimated", "log10_prefactor_per_second_at_250_C": 11.6, "notes_on_the_results": {"doubts": ["Its product is a lower form that another search met, perhaps at another place, and no path to that form was searched."]}}, "other_reactions": [{"equation": "O–[C₃H₉Si]* + HfCl₄ → O–HfCl₃* + [C₃H₉Si]Cl, where the inhibitor's group is in square brackets", "doubts": ["Some of these results are doubtful; see the notes after them."], "notes_on_the_results": {"doubts": ["Its saddle wasn't followed down to the reactants and the products.", "Its product is a lower form that another search met, perhaps at another place, and no path to that form was searched."]}}]}}, "precursor_on_a_layer_with_one_molecule_missing": {"O-covered Mo": {"note": "These take the layer as given, though r²SCAN+rVV10 doesn't show it to stay at 350 °C.", "cell": "1.82 nm², with 139 atoms in the slab and its layer, 2×2 k-points and a cutoff of 540 eV", "not_searched": ["No further reaction was searched, since in the learned potential the precursor reacts freely with the face itself."], "whole_molecule": {"held_by": "bonding of its Hf to the face's O, bonding of its Hf to the face's Mo and bonding of its Cl to the face's Mo", "shortest_distances_Å": {"its Hf to the face's Mo": 3.15, "its Hf to the face's O": 2.13}, "height_of_its_Hf_above_the_undisturbed_layer's_highest_heavy_atom_Å": -0.9, "bader_charge_of_the_bound_molecule_e": -0.02, "binding_energy_eV": {"r²SCAN+rVV10": -2.59, "rev-vdW-DF2": -2.17, "optB88-vdW": -2.33, "spread": "0.42 eV (16%)"}, "vibrations": "estimated", "desorption": {"log10_prefactor_per_second_at_250_C": 17.4, "log10_rate_constant_per_second": {"r²SCAN+rVV10": [-12.1, -6.5, -2.6], "rev-vdW-DF2": [-7.2, -2.5, 0.7], "optB88-vdW": [-9.1, -4.0, -0.6], "spread": [4.9, 4.0, 3.3]}}}, "fastest_reaction_by_r²SCAN+rVV10_at_250_C": {"equation": "HfCl₄ → its products* (Hf–Cl parted)", "doubts": ["Some of these results are doubtful; see the notes after them."], "sort": "the reaction of a pose as DFT relaxed it", "reaction_energy_eV": {"r²SCAN+rVV10": -2.88, "rev-vdW-DF2": -2.42, "optB88-vdW": -2.46, "spread": "0.46 eV (16%)"}, "vibrations": "estimated", "notes_on_the_results": {"doubts": ["No barrier was found on the path to its product, so its rate is an upper limit.", "That nothing hinders its way from the gas is the learned potential's finding alone."]}}, "log10_rate_of_the_fastest_reaction_per_site_per_second": {"r²SCAN+rVV10": [4.2, 4.1, 4.1], "rev-vdW-DF2": [4.2, 4.1, 4.1], "optB88-vdW": [4.2, 4.1, 4.1], "spread": [0.0, 0.0, 0.0]}}, "SiO₂": {"note": "These take the layer as given, though r²SCAN+rVV10 doesn't show it to stay at 350 °C.", "cell": "1.45 nm², with 137 atoms in the slab and its layer, 1×1 k-points and a cutoff of 540 eV", "whole_molecule": {"held_by": "bonding of its Hf to the face's O", "shortest_distances_Å": {"its Hf to the face's O": 2.35}, "height_of_its_Hf_above_the_undisturbed_layer's_highest_heavy_atom_Å": -0.4, "bader_charge_of_the_bound_molecule_e": -0.06, "binding_energy_eV": {"r²SCAN+rVV10": -0.91, "rev-vdW-DF2": -0.67, "optB88-vdW": -0.95, "HSE06-D3(BJ)": -0.96, "ωB97M-V": -1.04, "spread": "0.37 eV (41%)"}, "vibrations": "estimated", "desorption": {"log10_prefactor_per_second_at_250_C": 17.4, "log10_rate_constant_per_second": {"r²SCAN+rVV10": [6.4, 8.5, 9.9], "rev-vdW-DF2": [9.2, 10.8, 11.9], "optB88-vdW": [5.9, 8.1, 9.6], "HSE06-D3(BJ)": [5.8, 8.0], "ωB97M-V": [4.8, 7.2, 8.8]}}}, "fastest_reaction_by_r²SCAN+rVV10_at_250_C": {"equation": "O–H* + HfCl₄ → O–HfCl₃* + HCl", "sort": "exchange of its Cl with the face's O–H", "lengths_at_its_top_Å": {"O–H, parting": 1.37, "H–Cl, forming": 1.45, "Hf–O, forming": 2.12}, "barrier_eV": {"r²SCAN+rVV10": 0.69, "rev-vdW-DF2": 0.6, "optB88-vdW": 0.62, "HSE06-D3(BJ)": 0.71, "ωB97M-V": 0.82, "spread": "0.22 eV (32%)"}, "top_eV": {"r²SCAN+rVV10": -0.22, "rev-vdW-DF2": -0.07, "optB88-vdW": -0.33, "HSE06-D3(BJ)": -0.25, "ωB97M-V": -0.23, "spread": "0.26 eV (118%)"}, "desorption_barrier_of_the_by_product_eV": {"r²SCAN+rVV10": 0.49, "rev-vdW-DF2": 0.39, "optB88-vdW": 0.46, "HSE06-D3(BJ)": 0.42, "ωB97M-V": 0.45, "spread": "0.10 eV (20%)"}, "vibrations": "calculated and from the clean face and estimated", "log10_prefactor_per_second_at_250_C": 13.1}, "log10_rate_of_the_fastest_reaction_per_site_per_second": {"r²SCAN+rVV10": [2.7, 2.1, 1.7], "rev-vdW-DF2": [1.0, 0.7, 0.6], "optB88-vdW": [3.8, 3.1, 2.6], "HSE06-D3(BJ)": [3.1, 2.5, 2.0], "ωB97M-V": [2.8, 2.2, 1.8], "spread": [2.8, 2.4, 2.0]}, "other_reactions": [{"equation": "O–[C₃H₉Si]* + HfCl₄ → O–HfCl₃* + [C₃H₉Si]Cl, where the inhibitor's group is in square brackets"}]}}, "comparison": {"about": "These are calculated steps on ideal slabs, and no forecast of whether or where a film grows, even where the methods agree. A rule that we built on such steps called 22 of 50 published cases of selective deposition rightly (44%), where always saying “no selectivity” gets 25. What follows comes from the same states as the rates above. The precursor's uptake is how often an empty site gains it for at least a second. Where the bound molecule stays that long, every collision is assumed to count, less any that a calculated saddle before that state turns back. Otherwise it's the collisions times the chance of its likeliest reaction that leaves its central atom there. It has a range where a product can fall back or carry that atom off, or where the whole molecule, if it ignored its neighbours, would fill most sites but leaves within a second, as the further step that uses that state up takes a second or no time. Where r²SCAN+rVV10 has a by-product leave within that second, its calculated exit is the further step, and gives no range. By our own criterion the inhibitor stays where a lone molecule takes the layer's form within 100 s at 100 Pa, and then can't return to the gas within a second. A form that loses an H to a metal, or an acidic one to a bare metallic nitride's N or a metal's adsorbed O (whose hop to the metal is assumed), stays instead unless it's over 0.2 eV uphill in free energy, with that H adsorbed or gone as H₂ at 0.1 Pa, and always where we lack the H's energy. The layer is then taken to be complete, unless heat removes one of its molecules, or takes one over the top of a scission on a metal (other than a β hydrogen's), within a second, which may only thin it, and the precursor then has no rate. Nor has it where a form that wouldn't last crosses such a top, or loses one of two fragments other than H, sooner than it returns to the gas. Otherwise, where no form stays the surface is taken to be clean, though a few molecules may still break there, and where only another form does, whose layer wasn't calculated, the precursor has no rate. A layer is full by our own cut-off on what a further molecule gains, and a missing molecule's site is as it was before the inhibitor came. Further bonds, cross-links and reactions of a molecule's leftover ligands are left out, and only a few sorts of loss were searched. A form that has given off a by-product is assumed not to return, though on a hydroxylated oxide it might, by taking a neighbouring OH's proton.", "the_inhibitor's_fate": {"O-covered Mo": {"note": "These leave out a possible way of decomposing, which wasn't searched.", "r²SCAN+rVV10": ["stays", "stays", "has no known fate (its layer's energies and a lone molecule's disagree)"], "rev-vdW-DF2": ["stays", "stays", "has no known fate (its layer's energies and a lone molecule's disagree)"], "optB88-vdW": ["stays", "stays", "has no known fate (its layer's energies and a lone molecule's disagree)"]}, "SiO₂": {"r²SCAN+rVV10": ["stays", "stays", "is thinned by heat"], "rev-vdW-DF2": ["stays", "stays", "is thinned by heat"], "optB88-vdW": ["stays", "stays", "is thinned by heat"], "HSE06-D3(BJ)": ["stays", "stays", "is thinned by heat"], "ωB97M-V": ["stays", "stays", "is thinned by heat"]}}, "log10_of_the_precursor's_uptake_on_O-covered Mo_over_that_on_SiO₂": {"without the inhibitor": {"r²SCAN+rVV10": [0.0, 0.0, 0.0], "rev-vdW-DF2": [0.1, 0.4, 0.9], "optB88-vdW": [0.0, 0.0, 0.1], "spread": [0.1, 0.4, 0.9]}}, "at_250_C": {"the inhibitor": "By r²SCAN+rVV10, on O-covered Mo the inhibitor stays, and on SiO₂ it stays. On O-covered Mo the layer may decompose far sooner than calculated, by a scission that wasn't searched. On O-covered Mo no rate is given for the layer's loss by H₂O. On SiO₂ the inhibitor's own barrier is rough, as its top is no saddle. On SiO₂ heat removes a better-held molecule of the layer in very roughly 10^1 s (C₃H₉OSi* + H* → C₃H₁₀OSi, +2.2 eV), but that uses up the acidic H, and so only thins it. What that leaves can differ from the calculated gap. On SiO₂ one more molecule would still lower the free energy, by about 0.5 eV. On SiO₂ our full layer is denser than most measured trimethylsilyl layers on silica, so a real one may block far less.", "without the inhibitor": "By r²SCAN+rVV10, on O-covered Mo the precursor binds by 2.4 eV and stays, and is assumed to be taken up at every collision, which is an upper limit, as any barrier on its way in is left out. On SiO₂ the precursor is taken up by reacting (O–H* + HfCl₄ → O–HfCl₃* + HCl), at about 10^4 s⁻¹. Its calculated uptake is within tenfold on the two by all 3 methods. It's over 1 s⁻¹ on both by all 3 methods."}}, "run_times": {"about": "Measured hours of all the calculations that this pair draws on, most of which other records share. A card is a GPU.", "programs": ["dft", "dft", "PET-MAD-S 1.6.0", "dft-python", "simple-dftd3 1.7"], "r²SCAN+rVV10": {"core_hours": 1904.36}, "rev-vdW-DF2": {"core_hours": 138.15}, "optB88-vdW": {"core_hours": 142.4}, "HSE06-D3(BJ)": {"core_hours": 7.78, "card_hours": 0.2}, "ωB97M-V": {"core_hours": 23.59, "card_hours": 0.39}, "searches, and other runs": {"core_hours": 399.25, "card_hours": 0.17}}}